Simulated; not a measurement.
{"fragment": "O", "formula": "O", "covered_by": "Si*, 19 in the cell, or 16.9 a nm²", "face": "Mo(110)", "about": "Part of a network of reactions for the thermal atomic layer deposition of Mo on itself. The slab was cut from the crystal at rev-vdW-DF2's lattice (a = 3.149 Å), and is 6.7 Å thick, with its lowest 50% of atoms held. In rev-vdW-DF2's tests of this slab with Cl, CO and an adatom, a finer k-mesh than the energies' moved an energy of adsorption by up to 0.03 eV (1.5%), a wider cell (where the site was the same) by 0.02 eV (0.8%), and more held layers by 0.02 eV (0.9%), where the percentages are of those energies' mean size. ", "method": "Plane-wave PAW DFT in our DFT code. rev-vdW-DF2 made the structures and vibrations, from starts that learned potentials proposed, and r²SCAN+rVV10, optB88-vdW and RPBE are single points on those structures. optB88-vdW is close kin to rev-vdW-DF2, so their agreement shows little. RPBE has no dispersion, so it binds large fragments too weakly, to the slab and to each other. A star marks what is adsorbed. Energies are electronic, with no zero-point energy unless they say so. PET-MAD ran with D3 dispersion. The slab is Mo64, with its lowest 32 atoms held, in a cell of 1.12 nm² by 25 Å, with a dipole correction. Its k-mesh is 2×2 shifted for structures and 3×3 for energies, which are extrapolated from a Gaussian smearing of 0.2 eV. Each energy had a search for lower electronic states. rev-vdW-DF2's also tested for a magnet, and the other methods have spin only where it found one. In a bond or a structure the slab's atoms are marked (s) and the layer's (l), and z is from the slab's highest atom under the layer alone. Atoms count as bonded within 1.22 times the sum of their covalent radii plus 0.1 Å, and hollows of different stacking aren't told apart. Wavenumbers are with the slab held still, so by the reduced mass the stretch of a bond to one of its atoms is too low, by up to about half where that atom is much the lighter. The layer is held still too, so the stretch of a heavy atom's bond to one of its light atoms can be several times too low. The layer serves as the surface. Its atoms stay near their places in the lowest arrangement found in which all touch the slab, and none of the slab's moves by over about 1.8 Å. Each energy is taken against that layer alone. Whatever the equation names is added to the whole layer. Whether such a layer would form, or last at a process's temperature, isn't tested here.", "the_layer_alone_in_rev-vdW-DF2": {"copies_by_their_bonds": {"Si to 3 Mo": 14, "no bond to the slab": 2, "Si to 4 Mo": 2, "Si to 1 Mo": 1}, "contacts_of_bonding_length_between_copies": {"Si–Si": 34}}, "known_errors": ["Against 9 binding energies of H, O and small molecules on Ru, Rh and Ir, derived from measurements, the mean absolute error was 0.33 eV (29% of the mean size) in rev-vdW-DF2, 0.49 (43%) in r²SCAN+rVV10, 0.33 (29%) in optB88-vdW and 0.29 (25%) in RPBE. In rev-vdW-DF2, all of them were too strong. RPBE's error is mostly that of NH₃ and two alkanes, which it binds too weakly or not at all. In rev-vdW-DF2, 7 differences between them of over 0.2 eV (0.61 on average) were 25% off, and 100% had the right sign. So rev-vdW-DF2 missed our pass mark (0.2 eV and 25%, with differences under 50% off and 85% right in sign). Trends between faces are barely tested. No measured case had a halogen, a precursor or a large ligand, or was on Mo or a compound.", "That check is of clean faces. Among spectators only two values were checked, water's binding among O on Ru and CO's barrier to burning among O on Rh (with 0.44 of a layer, against the measured 0.5), and the mean absolute error was 0.18 eV (20% of the mean size) in rev-vdW-DF2, 0.33 (37%) in r²SCAN+rVV10, 0.18 (21%) in optB88-vdW and 0.27 (30%) in RPBE. These are too few for a pass.", "A lower arrangement may exist. A fragment that is no step's reactant has seldom had such a start.", "Of 161 random states and tops on covered faces, a search twice as long from another seed found one lower by over 0.1 eV for 29 (18%), by 1.12 eV at most, and only a higher one for 25. It found one for 1 of the 2 that had none.", "In 14 random cases with no spin in the narrower cells, VASP's r²SCAN+rVV10 gave the saddles' heights over their two ends within 0.008 eV of this program's on average (1.0% of their mean size), and 0.04 eV at worst."], "search": "The learned potential PET-MAD relaxed 32 starts. Another learned potential relaxed the lowest again, with more starts. DFT relaxed 3 of the proposed structures.", "reaction": "H2O(g) → O* + H2(g)", "its_energy_eV": {"covered": {"rev-vdW-DF2": -1.06, "r²SCAN+rVV10": -0.98, "optB88-vdW": -1.18, "RPBE": -0.68, "range": "0.50 eV, 51% of their mean size (0.20 eV without RPBE)", "signs": "agree"}, "clean": {"rev-vdW-DF2": -1.82, "r²SCAN+rVV10": -1.92, "optB88-vdW": -1.91, "RPBE": -1.41}}, "rise_from_the_clean_face_eV": {"rev-vdW-DF2": 0.77, "r²SCAN+rVV10": 0.94, "optB88-vdW": 0.73, "RPBE": 0.73, "range": "0.21 eV, 26% of their mean size (0.21 eV without RPBE)", "signs": "agree"}, "in_rev-vdW-DF2": {"bonded": "O to 2 Si", "bonded_on_the_clean_face": "O to 3 Mo", "bonds_to_the_slab_Å": {"O1–Si(l)": [1.67, 1.73]}, "bader_charge_e": -1.61, "work_function_eV": {"the_layer_alone": 4.85, "with_it": 4.97}, "wavenumbers_cm-1": "221 465 635", "structure_Å": "O1 0.00 0.00 3.28; Si(l) 0.18 1.66 3.77; Si(l) 0.02 -0.36 1.66"}, "notes_on_the_results": {"doubts": ["O* moves an atom of the slab or the layer by 1.43 Å, so it doesn't simply lie on the face as that was cut."]}, "run_times": ["a search for a fragment's layers with the learned potential PET-MAD (89 atoms): 1,412 s on 16 vCPUs (AMD EPYC).", "anneals by molecular dynamics, and relaxations with a learned potential, and not DFT (83 atoms): 107 s on one shared H100.", "relaxations with a learned potential, and not DFT, 2 runs (83 to 84 atoms): 2 to 5 s each on one shared H100.", "rev-vdW-DF2 relaxation of a slab in our DFT code, 8 runs (83 to 84 atoms): 49 to 286 s each on 16 vCPUs (AMD EPYC, Intel Xeon).", "rev-vdW-DF2 single point on a slab in our DFT code, with a search for lower electronic states, 4 runs (83 to 84 atoms): 28 to 1,250 s each on 16 vCPUs (AMD EPYC, Intel Xeon).", "a search for a fragment's poses with the learned potential PET-MAD (84 atoms): 163 s on 16 vCPUs (Intel Xeon).", "r²SCAN+rVV10 single point on a slab in our DFT code, with a search for lower electronic states, 2 runs (83 to 84 atoms): 182 to 206 s each on 16 vCPUs (AMD EPYC).", "optB88-vdW single point on a slab in our DFT code, with a search for lower electronic states, 2 runs (83 to 84 atoms): 65 to 69 s each on 16 vCPUs (AMD EPYC, Intel Xeon).", "RPBE single point on a slab in our DFT code, with a search for lower electronic states, 2 runs (83 to 84 atoms): 47 to 54 s each on 16 vCPUs (AMD EPYC, Intel Xeon).", "rev-vdW-DF2 force constants of an adsorbate by finite differences in our DFT code (84 atoms): 392 s on 16 vCPUs (Intel Xeon)."]}